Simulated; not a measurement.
{"formula": "SrYAuTe3", "space_group": "Cmcm", "property": "refractive index and optical absorption", "method": {"name": "r²SCAN+rVV10 by independent particles, moved to HSE06's gap, without excitons, local fields, phonons or spin–orbit coupling", "program": "dft", "known_error": "In our tests on 54 crystals with direct gaps over 1.2 eV, it missed the refractive index measured below the gap by 3% on average, while Abbe numbers were about a quarter too high, and absorption near the edge was often only half the measured."}, "notes": ["If p, d or f levels of Au and Te form a band edge, spin–orbit coupling mixes them, which can brighten a weak or forbidden transition, though not one that parity forbids, and can shrink the spread between polarisations.", "The onsets share the error of HSE06's gap. In our tests on 150 semiconductors to which it gave 1 to 4 eV, HSE06 missed the measured gap by 0.3 eV on average, and was up to about 1 eV too narrow in ionic ones.", "The remaining notes are on the crystal's structure and ground state.", "Without spin–orbit coupling, a narrow gap in r²SCAN+rVV10 of a compound of Sb, Te, Hg or Tl can be too wide as well as too narrow.", "With spin–orbit coupling a gap in r²SCAN+rVV10 is usually too narrow, so it needn't be nearer the real one than the gap without."], "caution": "Some of these results are doubtful; see the notes after them.", "structure": {"cell": {"a": 4.357, "b": 14.628, "c": 11.35}, "sites": [["Sr", "4c", 0, 0.2359, 0.25], ["Y", "4a", 0, 0, 0], ["Au", "4c", 0, 0.5333, 0.25], ["Te", "4c", 0, 0.912, 0.25], ["Te", "8f", 0, 0.3557, 0.5546]], "relaxed_in": "r²SCAN+rVV10", "starting_structure": "a calculated one from the Alexandria database"}, "values": {"refractive_index_at_long_wavelengths": 3.0, "electronic_permittivity": 9.03, "refractive_index_at_589_nm": 3.5, "refractive_index_at_589_nm_by_polarisation": {"along a": 3.45, "along b": 3.52, "along c": 3.55}, "birefringence_at_long_wavelengths": 0.041, "birefringence_at_589_nm": 0.099, "abbe_number": null, "onset_of_direct_absorption_at_1_per_μm_eV": 1.76, "onset_above_band_gap_eV": 0.52, "onset_of_direct_absorption_at_10_per_μm_eV": 2.65, "direct_absorption_at_589_nm_per_μm": 4.7, "efficiency_of_an_ideal_solar_cell_0.5_μm_thick_by_direct_absorption_percent": 21.0}, "ground_state": {"method": "r²SCAN+rVV10", "program": "dft", "energy_above_hull_meV_per_atom": 13, "magnetic_order": "none"}, "notes_on_the_results": {"notes": ["Every transition is moved up by 0.38 eV, which makes the least direct gap 1.46 eV, as in HSE06. The band gap in HSE06 is 1.24 eV, and without phonons nothing is absorbed between the two.", "The transition across r²SCAN+rVV10's least direct gap, at Γ, is weak: its Kane energy 2|p|²/m is 0.02 eV, as a mean over polarisations (0.07 along a, 0.00 along b and 0.00 along c). The first transition at that point whose mean Kane energy is 1 eV or more lies 0.44 eV higher.", "Direct absorption that is under 1 per μm, but can still matter in a thick piece, begins at the least direct gap of 1.46 eV.", "Some polarisation reaches 1 per μm at 1.49 eV, and at 2.04 eV all of them do, a spread of 0.55 eV. By axis, it is first reached at 1.49 eV along a, 1.90 eV along b and 2.04 eV along c. In between, the strongest absorption falls back to 2.0 per μm, at 1.72 eV.", "Up to 8 eV, the mean ε₂, smoothed by 0.1 eV, has a peak of 15 at 3.4 eV.", "Light of 589 nm lies above the direct gap, so the index there is the real part of a complex one, which we haven't tested and which can change fast with the wavelength. The mean index rises by 0.3679 from 656 to 486 nm, for an Abbe number of 6.8, which doesn't count, since the crystal absorbs at or near those wavelengths.", "Sunlight (AM1.5G) offers 37.9 mA/cm² above the band gap of 1.24 eV, of which a film 500 nm thick on a mirror, with no reflection at its front, absorbs 24.4 by direct transitions. With only the radiative loss of a perfect absorber with that gap, a film's efficiency would be 21.0%.", "Spin–orbit coupling, which is left out, narrows the least direct gap by 0.22 eV, and may move the onsets by as much. The absorption at 589 nm could then be much stronger."]}, "run_times": {"this_property": ["HSE06 single point with band energies (12 atoms, 48 k-points, bands at 3 k-points): 34 s on 16 vCPUs (AMD EPYC).", "r²SCAN+rVV10 single point with independent-particle optics (12 atoms, 96 k-points, 172 bands, k·p interpolation between the k-points): 2.4 min on 4 vCPUs (AMD EPYC).", "r²SCAN+rVV10 single point with independent-particle optics (12 atoms, 96 k-points, 1 k-point for the optics, 40 empty bands): 57 s on 4 vCPUs (AMD EPYC).", "Together these used 22 vCPU-minutes."]}}